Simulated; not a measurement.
{"formula": "Y3Pd2Al7", "space_group": "R-3m", "property": "electric field gradients and quadrupole couplings", "method": {"name": "r²SCAN", "program": "our DFT code", "known_error": "In our tests on 74 crystals, 83 quadrupole couplings of various elements lay typically 10% from the measured ones, and within 25% four times in five, though small ones can be far off."}, "notes": ["The gradients are for atoms at rest. Vzz is the tensor's principal value of largest size. A coupling is the size of eQVzz/h, for the isotope's tabulated quadrupole moment Q (Stone, IAEA, INDC(NDS)-0833, 2021). A site's number counts its element's sites in the structure's order.", "The gradient at Pd is what is left of large parts that cancel. In our repeats of gradients over 0.3 × 10²¹ V/m² that passed our other checks, our DFT code's and VASP's sizes differed by over a quarter at 3 of 36 sites of Pd and 12 of 55 of Pt."], "caution": "Some of these results are doubtful; see the notes after them.", "values": {"sites": {"Y1": {"Vzz_1e21_V_per_m2": 5.8, "asymmetry": 0.0}, "Y2": {"Vzz_1e21_V_per_m2": null}, "Pd": {"Vzz_1e21_V_per_m2": -0.39, "asymmetry": 0.0, "isotope": "105Pd", "quadrupole_coupling_size_MHz": 6.22, "highest_NQR_line_MHz": 1.87}, "Al1": {"Vzz_1e21_V_per_m2": 1.26, "asymmetry": 0.0, "Vzz_axis": "along c", "isotope": "27Al", "quadrupole_coupling_size_MHz": 4.46, "highest_NQR_line_MHz": 1.34}, "Al2": {"Vzz_1e21_V_per_m2": -1.17, "asymmetry": 0.4, "Vzz_axis": "at 26° to its shortest bond (to Pd)", "isotope": "27Al", "quadrupole_coupling_size_MHz": 4.14, "highest_NQR_line_MHz": 1.21}}}, "structure": {"cell": {"a": 5.488, "c": 25.96}, "sites": [["Y", "3a", 0, 0, 0], ["Y", "6c", 0, 0, 0.1437], ["Pd", "6c", 0, 0, 0.3355], ["Al", "3b", 0, 0, 0.5], ["Al", "18h", 0.1637, 0.8363, 0.2542]], "relaxed_in": "r²SCAN", "starting_structure": "a calculated one from the Alexandria database"}, "ground_state": {"method": "r²SCAN", "program": "our DFT code", "energy_above_hull_meV_per_atom": 0, "magnetic_order": "none"}, "notes_on_the_results": {"notes": ["In 10²¹ V/m², Vzz comes out as −0.46 (asymmetry 0.00) at Y2. That isn't given as a value, since it changes much with the k-points.", "By Löwdin's projections, Al1's p orbital along the axis of Vzz holds 0.66 electrons, and the two across it 0.82 each on average; Al2's p orbital along the axis of Vzz holds 0.87 electrons, and the two across it 0.76 each on average. These counts move charge from anions to cations, so they compare only between sites with like neighbours, and to about 0.03 electron. In our tests an imbalance of under 0.2 electron followed the gradient poorly.", "At Y1 and Pd, a coarser mesh of k-points may change the gradient by up to a quarter, or by 0.04 × 10²¹ V/m² where it is small."]}, "run_times": {"this_property": ["Our DFT code, r²SCAN single point with electric field gradients (12 atoms, 864 k-points): 7 s on 16 vCPUs (AMD EPYC).", "Our DFT code, r²SCAN single point with electric field gradients (12 atoms, 500 k-points): 14 s on 4 vCPUs (AMD EPYC).", "Our DFT code, r²SCAN single point (12 atoms, 500 k-points): 22 s on 4 vCPUs (AMD EPYC).", "Together these used 4.3 vCPU-minutes."]}}